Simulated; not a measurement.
{"formula": "Mn2Fe3Ge", "space_group": "I4_1/amd", "property": "magnetocrystalline anisotropy and orbital moments", "method": {"name": "r²SCAN with spin–orbit coupling, in the projected form, by second variation, summed by tetrahedra, without the spins' canting", "program": "dft", "known_error": "On 20 ferromagnetic metals in our tests, given their measured structures and orders, it had the measured easy direction for 16 and the anisotropy constant within a factor of two for 10, but another order can reverse its sign. r²SCAN has no unique form for spins that can tilt. On 60 random magnets with small cells, in the DFT code but with smearing, older PAW data and coarser k-meshes, the spin–orbit part in its multicollinear form, which we trust less, differed from the projected form's by a median of 21%, and had the other sign for 6."}, "notes": ["These values belong to the calculated collinear order, which may well not be the real one, and another order would have others.", "The anisotropy is for 0 K, and includes the dipolar energy. We haven't tested the orbital moments against measurements.", "The remaining notes are on the crystal's structure and ground state.", "r²SCAN puts the magnetic metals Cr, Fe and Co too low in energy beside many of their compounds, so one that has been made can seem unstable, most of all where that element is among its competing phases.", "r²SCAN can give a metal moments that are too large, or that the real one lacks, and can choose the wrong order.", "r²SCAN's large moments on Mn made several metals' volumes over 5% too large in our tests."], "caution": "The crystal's structure or ground state is in some doubt; see the notes after the results.", "structure": {"origin_choice": 2, "cell": {"a": 3.636, "c": 22.447}, "sites": [["Mn", "8e", 0, 0.25, 0.209], ["Fe", "4a", 0, 0.75, 0.125], ["Fe", "8e", 0, 0.25, 0.0432], ["Ge", "4b", 0, 0.25, 0.375]], "relaxed_in": "r²SCAN", "starting_structure": "a calculated one from the Alexandria database"}, "values": {"anisotropy_constant_MJ_per_m3": -0.0048, "anisotropy_energy_meV_per_magnetic_atom": -0.0004, "easy_plane_at_right_angles_to": "c", "direction_is_clear_of_the_k_point_error": false, "orbital_moments_μB": {"spins along c": {"Mn": 0.015, "Fe1": 0.044, "Fe2": 0.049, "Ge": 0.002}, "spins along a": {"Mn": 0.014, "Fe1": 0.06, "Fe2": 0.051, "Ge": 0.0}}}, "ground_state": {"method": "r²SCAN", "program": "dft", "energy_above_hull_meV_per_atom": 85, "magnetic_order": "antiferromagnetic"}, "notes_on_the_results": {"notes": ["In the calculated order, spins are opposed in all of the Mn–Mn pairs at 2.59 Å and in none of the Fe1–Mn pairs at 2.62 Å. An element's sites are numbered as they come in the structure. The real crystal's pattern can be another.", "Spin–orbit coupling is added to the collinear state by second variation. In r²SCAN the spin moments within atomic spheres are Mn ±3.21, Fe1 ±2.65, Fe2 ±2.37, Ge ±0.14 μB. The magnetic atoms are taken to be those of Mn, Fe1 and Fe2.", "The spins come out lying in the plane at right angles to c. Along c they cost 0.0004 meV per magnetic atom more, so K = −0.005 MJ/m³, to within about 0.046 from the k-points and how they are summed. K is too near its error, so which direction is easier isn't settled.", "In meV per magnetic atom, the energy along a less that along c is made of +0.132 from spin–orbit coupling in second variation with smearing, +0.001 from removing the smearing and −0.133 from the dipolar fields between the atoms (without a sample's shape). Half the change in each element's spin–orbit energy is Mn +0.075, Fe +0.035, Ge +0.020. That splits what two elements cause together equally between them, and would add up to the first part if second order were exact.", "Orbital moments are means over a site's atoms, projected on orthogonalised (Löwdin) atomic orbitals, in second variation, and positive where parallel to the atom's spin.", "The dipolar part is summed over the spin density of the run without spin–orbit coupling. It leaves out each atom's field on itself, taking an atom to be all the points that lie nearest to it. With touching spheres as the atoms, it would be −0.132 meV per magnetic atom, in place of −0.133.", "In its projected form, r²SCAN sees the spin density only along the direction that is being tested, so a tilt of the spins away from that direction has no exchange field. Symmetry lets the spins cant when they lie along some of these directions. The projected form leaves out the energy of that canting, which can exceed the whole anisotropy, and reverse its sign.", "The finest k-mesh has 7,776 points. The directions' energies are summed on it by tetrahedra, which have no smearing but converge more slowly with the k-mesh. The density, the spin and orbital moments and the elements' shares have a Gaussian smearing of 0.1 eV. The PAW data and the cutoff, of 561 eV, are the defaults of the DFT code.", "The remaining notes are on the crystal's structure and ground state.", "The crystal's relaxation moved far from the starting structure."]}, "run_times": {"this_property": ["r²SCAN single point (12 atoms, 288 k-points, spin-polarised): 1.7 min on 4 vCPUs (Intel Xeon).", "NumPy and SciPy, dipolar sum over the spin density: 15 s on 4 vCPUs (Intel Xeon).", "r²SCAN single point with force-theorem magnetic anisotropy, continued from the converged state, 2 runs (12 atoms, 288 k-points, spin-polarised): 25 min (2,304-point k-mesh for the non-self-consistent bands) and 51 min (7,776-point k-mesh for the non-self-consistent bands) on 4 vCPUs (Intel Xeon).", "Together these used 5.2 vCPU-hours."]}}